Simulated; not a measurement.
{"formula": "Li3CoMn2O6", "space_group": "C2", "property": "relaxed structure and formation energy", "method": {"name": "r²SCAN+U (U = 2.3 eV on Co and 1.7 eV on Mn)", "program": "dft", "known_error": "On oxides and halides with a U in our tests, it missed measured formation enthalpies by 0.03 eV per atom and volumes by 1% on average. Its competing phases and elements may have used any of our builds. Put on one zero, their energies agreed within 0.13 meV per atom in nine of ten, but about one magnetic run in fifty ended in another state."}, "notes": ["A learned potential took the relaxation's first steps, and DFT finished it. No distortion of lower symmetry was looked for, except any that an order of spins or orbitals brings, so the crystal may be unstable against one.", "The hull is built from a list of measured and predicted phases of these elements, in the same method. Most of those were relaxed by a learned potential and then loosely by DFT, which in a few left the potential's cell as it was.", "The energies of the metals with a U, and of O₂, F₂ and Cl₂, each have a shift that is fitted to measured formation enthalpies.", "A label such as Li1 counts that element's sites, in the structure's order.", "The formation energy is relative to bcc Li, Co's fitted energy, Mn's fitted energy and O₂'s fitted energy.", "The relaxed crystal is itself among the listed phases, one from the Materials Project.", "Its gap is called direct or indirect in the zone of the magnetic cell, which is twice as large as the crystal's primitive cell and folds its bands.", "In our tests on oxides, the gap in r²SCAN with a U missed measured ones by 0.5 eV on average, and was about as often too wide as too narrow.", "r²SCAN+U can choose the wrong magnetic order, or give one to a crystal that really has none."], "caution": "Some of these results are doubtful; see the notes after them.", "structure": {"cell": {"a": 5.184, "b": 8.634, "c": 5.141, "beta": 111.93}, "sites": [["Li", "2a", 0, 0, 0], ["Li", "2a", 0, 0.3307, 0], ["Li", "2a", 0, 0.6684, 0], ["Co", "2b", 0, 0.4992, 0.5], ["Mn", "2b", 0, 0.1708, 0.5], ["Mn", "2b", 0, 0.8381, 0.5], ["O", "4c", 0.2213, 0.005, 0.7291], ["O", "4c", 0.2327, 0.3215, 0.7418], ["O", "4c", 0.2407, 0.1767, 0.2881]], "relaxed_in": "r²SCAN+U (U = 2.3 eV on Co and 1.7 eV on Mn)", "before_relaxation": {"source": "a calculated one from the Materials Project", "space_group": "C2", "cell": {"a": 5.252, "b": 8.748, "c": 5.239, "beta": 112.05}, "sites": [["Li", "2a", 0, 0, 0], ["Li", "2a", 0, 0.3308, 0], ["Li", "2a", 0, 0.6671, 0], ["Co", "2b", 0, 0.4976, 0.5], ["Mn", "2b", 0, 0.1698, 0.5], ["Mn", "2b", 0, 0.8363, 0.5], ["O", "4c", 0.2238, 0.0035, 0.7284], ["O", "4c", 0.2334, 0.3215, 0.7404], ["O", "4c", 0.2406, 0.1748, 0.2873]]}}, "values": {"formation_energy_eV_per_atom": -2.004, "energy_above_hull_meV_per_atom": 26, "band_gap_eV": 1.38, "gap_is_direct": false, "least_direct_gap_eV": 1.45, "density_g_per_cm3": 4.44, "volume_Å3_per_atom": 8.89, "magnetic_order": "antiferromagnetic", "kind_of_order_is_decided_in_this_method": true, "net_moment_μB_per_formula_unit": 0.0, "dimensions_of_bonding": 3, "is_polar": true, "nearest_neighbours_Å": {"Mn–O": 1.89, "Li–O": 2.01, "Co–O": 2.06}, "neighbours": {"Li1 and Li3": "6 O at 2.01 to 2.34 Å [LiO₆ octahedron, uneven bonds, angles 81 to 98°]", "Li2": "6 O (2 at 2.03, 2 at 2.10 and 2 at 2.19 Å) [LiO₆ octahedron, angles 82 to 98°]", "Co": "6 O (4 at 2.06 and 2 at 2.18 Å) [CoO₆ octahedron, angles 81 to 97°]", "Mn1": "6 O (2 at 1.89, 2 at 1.93 and 2 at 1.94 Å) [MnO₆ octahedron, angles 85 to 93°]", "Mn2": "6 O (2 at 1.94, 2 at 1.96 and 2 at 2.18 Å) [MnO₆ octahedron, uneven bonds, angles 80 to 95°]", "O1 and O3": "2 Mn at 1.93 to 1.96 Å, 3 Li at 2.03 to 2.34 Å and 1 Co at 2.06 to 2.18 Å", "O2": "2 Mn at 1.89 and 2.18 Å, 3 Li (1 at 2.01, 1 at 2.10 and 1 at 2.16 Å) and 1 Co at 2.06 Å"}, "shortest_distances_of_other_pairs_Å": {"Co–Mn": 2.84, "Li–Li": 2.85, "Mn–Mn": 2.87, "Li–Co": 2.89, "Li–Mn": 2.89}, "lowest_mixture_of_other_formulas": [{"formula": "Li2MnO3", "space_group": "C2/m", "share_of_atoms": 0.5, "formation_energy_eV_per_atom": -2.198}, {"formula": "LiMnO2", "space_group": "P2_1/c", "share_of_atoms": 0.333, "formation_energy_eV_per_atom": -2.177, "structure_is_by_analogy": true}, {"formula": "CoO", "space_group": "P6_3mc", "share_of_atoms": 0.167, "formation_energy_eV_per_atom": -1.233, "structure_is_from": "the Materials Project"}], "energy_above_that_mixture_meV_per_atom": 26}, "notes_on_the_results": {"notes": ["Through its 6 O, each Li shares edges with 6 Li, 2 Co and 4 Mn, and corners with 2 Co and 4 Mn. Through its 6 O, Co shares edges with 6 Li and 6 Mn, and corners with 6 Li. Through its 6 O, each Mn shares edges with 6 Li, 3 Co and 3 Mn, and corners with 6 Li.", "The LiMnO₂ in the mixture lies 10 meV per atom below a measured form, which is in space group Pmmn (COD 4001898).", "The CoO in the mixture lies 4 meV per atom below its usual form, which is in space group Fm-3m (COD 1533087).", "Another structure of this formula, one from the Materials Project in space group C2/m, lies 1 meV per atom above the crystal, which counts as a tie, and has nearly the same volume.", "Occupations of the d shells' natural orbitals, out of 1 for each spin, with U = 2.3 eV on Co and 1.7 eV on Mn: Co, majority 1.00 × 3, 0.99 × 2 and minority 0.98 × 2, 0.16, 0.12, 0.05; Mn1, majority 1.00 × 3, 0.50, 0.49 and minority 0.33, 0.31, 0.13, 0.12 × 2; Mn2, majority 1.00 × 3, 0.98, 0.45 and minority 0.25, 0.17, 0.09, 0.08, 0.07.", "The electrons with a U may settle in several states, and this is the lowest that a search found in this cell."]}, "run_times": {"relaxation_and_ground_state": ["r²SCAN+U single point, 25 runs (spin-polarised): from 17 s (12 atoms, 84 k-points, light settings) to 47 s (24 atoms, 32 k-points, light settings) on 4 vCPUs (Intel Xeon), summing to 13 min.", "r²SCAN+U single point, 9 runs (24 atoms, spin-polarised): from 12 s (48 k-points, light settings) to 91 s (180 k-points) on 16 vCPUs (Intel Xeon), summing to 3.8 min.", "r²SCAN+U search for the lowest filling of the orbitals, 2 runs (spin-polarised, light settings): 48 s (24 atoms, 12 k-points) and 1.8 min (12 atoms, 3×3×3 k-mesh) on 4 vCPUs (Intel Xeon).", "r²SCAN+U relaxation, 2 runs (12 atoms, spin-polarised): 71 s (84 k-points, 10 steps) and 79 s (360 k-points, 2 steps) on 4 vCPUs (Intel Xeon).", "r²SCAN+U relaxation, 2 runs (spin-polarised): 17 s (12 atoms, 392 k-points, 2 steps) and 74 s (24 atoms, 48 k-points, 9 steps) on 16 vCPUs.", "r²SCAN+U single point with band energies, 3 runs (24 atoms, 180 k-points, spin-polarised): from 61 s (bands at 61 k-points) to 83 s (bands at 87 k-points) on 16 vCPUs (Intel Xeon), summing to 3.5 min.", "Together these used 3.5 vCPU-hours."]}}